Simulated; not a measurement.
{"property": "adsorption energy beyond DFT", "adsorbate": "SiCl4", "adsorbate_name": "silicon tetrachloride", "adsorbate_formula": "Cl4Si", "surface": "bare W(110)", "series": ["Adsorption of the chlorosilanes on bare W(110), changing the number of Cl", "Adsorption of the methylchlorosilanes on bare W(110), changing the number of Cl", "Adsorption of the compounds SiX4 on bare W(110), changing the ligands", "Adsorption of the compounds MCl4 on bare W(110), changing the central atom M", "Adsorption of SiCl4 on the close-packed faces of bare metals, changing the metal", "Adsorption of SiCl4 on the metals, nitrides and oxides that meet in selective deposition, changing the surface"], "definition": "The energy of the slab with one adsorbate, less those of the relaxed clean slab and the free adsorbate, so that a negative one means binding. It has no zero-point, thermal or spin–orbit term.", "slab": "The slab was cut from the bulk crystal, with 4 atomic layers. The lowest 2 are held at the bulk's places. Its cell has 64 W, and one adsorbate on one side, which is 0.88 per nm².", "structures": "A value beyond DFT is from single points on r²SCAN+rVV10's lattice and structures, and not at its own minimum. The structure with the adsorbate is the lowest found in which it stays whole, from poses that learned potentials proposed. 3 of its Cl are each bonded to 1 W of the surface.", "methods": {"RPA": "Exact exchange and the RPA's correlation on PBEsol's orbitals, with PAW, cutoffs of 570 eV for the orbitals and 200 eV for the response, and the DFT code's own corrections for that cutoff and for the mesh. It takes the whole slab, without spin, in a cell 26 Å high, with a shifted 2×2 mesh, and the free adsorbate in a box. The slab has Fermi–Dirac smearing of 0.1 eV.", "the functionals": "Plane-wave PAW DFT, with a dipole correction and Gaussian smearing of 0.2 eV, extrapolated to none. r²SCAN+rVV10 relaxed the slabs at a cutoff of 570 eV with a Γ-centred 3×3 mesh. rev-vdW-DF2 and vdW-DF2 each relaxed the lowest structure and its references again, with no search of its own (so a looser form may be lower in it) and with the slab scaled to its own lattice, at 510 eV (570 for vdW-DF2). The free adsorbate is in a box, at Γ with 0.01 eV of smearing. The DFT code's cutoffs are the middle of a smooth edge, and its single points have its search for lower electronic states. The slab's runs have no spin."}, "known_errors": {"beyond DFT": "This sort of face and adsorbate is unchecked against measurements. Against 16 measured energies of NH₃ and small organic molecules on Cu, Ag, Au and Pt, RPA erred by 0.12 eV (18%) on average, and missed our marks for changes between like cases; r²SCAN+rVV10 erred by 0.22 eV (31%) in the same cases. In tests of convergence alone, a finer mesh or a higher response cutoff moved the RPA by 0.01 eV (1%) on average.", "the functionals": "Against 16 measured energies of NH₃ and small organic molecules on Cu, Ag, Au and Pt, r²SCAN+rVV10 failed our check. It missed them by 0.22 eV on average (31% of their mean), always binding too strongly, and changes between like cases by 0.22 eV (42%). The other methods' errors in the energies were 11% in rev-vdW-DF2, 34% in vdW-DF2 and 55% in RPBE (4 cases). None of those adsorbates had Cl or Si. Against the RPA on its own structures, on Cu, Ru, Mo and TiN, r²SCAN+rVV10 bound molecules more strongly by 0.42 eV on average (44%, in 38 cases), and atoms and radicals by 0.45 eV (12%, in 17). rev-vdW-DF2 did so by 21% and 13%. In 70 random cases, two searches that were at least as thorough as this one differed by over 0.05 eV in five (by up to 1.2 eV, or about 50%), and in a sixth only one of them found a minimum with the molecule whole. So a lower structure is missed in a few per cent or more. In 25 cases, 1.3 to 2 times the area moved the energy by 0.02 eV on average (1%), and 0.19 at most. On ten metallic faces two more held layers moved CO's and O's energies by 0.06 eV on average (2%), and by 0.13 at most."}, "notes": ["In r²SCAN+rVV10 the search also met a lower product of a reaction, so the whole adsorbate is at best metastable."], "adsorption_energy_eV": {"RPA": -0.4, "r²SCAN+rVV10": -0.73, "rev-vdW-DF2": -0.59, "vdW-DF2": -0.38}, "agreement": "All the methods agree on the sign.", "structure": {"about": "In Å, from the slab's nearest atom, with z along the outward normal.", "cell_ang": [[10.951, 0.0, 0.0], [-3.65, 10.325, 0.0], [0.0, 0.0, 28.0]], "adsorbate": ["Si -1.52 -0.87 3.47", "Cl -1.73 -2.79 2.78", "Cl 0.21 -0.04 2.78", "Cl -3.09 0.24 2.79", "Cl -1.49 -0.89 5.49"], "nearest_atoms_of_the_slab": ["W 0.00 0.00 0.00", "W -1.84 -2.60 0.00", "W -2.77 0.00 -0.02", "W -3.67 2.59 -0.06", "W -5.51 -0.01 -0.06", "W 2.74 0.00 -0.06", "W -0.93 -5.18 -0.06", "W 0.92 -2.60 -0.08", "W -0.92 2.60 -0.06", "W -4.60 -2.60 -0.06"]}, "run_times": ["the RPA on PBEsol's orbitals, in the DFT code (69 atoms): 289 s on one H200.", "the RPA on PBEsol's orbitals, in the DFT code (64 atoms): 336 s on one H100.", "the RPA on PBEsol's orbitals, for the free adsorbate, in the DFT code (5 atoms): 21 s on one H100."]}